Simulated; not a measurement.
{"formula": "AgInCl4", "space_group": "P-42c", "property": "Bader charges", "method": {"name": "r²SCAN+rVV10, with Bader's analysis of the density", "program": "our DFT code", "known_error": "In our tests on over 100 crystals, our DFT code's and VASP's mean charges of an element differed by 0.01 e in the median, and by about 0.3 e at most, in perchlorates, where our DFT code's match a calculation with all the electrons."}, "notes": ["A Bader charge is not an oxidation state: in a salt it's usually smaller, and in an alloy it also counts how the atoms share the space.", "Our own script averages the atoms' charges, and gives any maximum of the density on a bond between two like atoms of a non-metal or metalloid to those atoms.", "The remaining notes are on the crystal's structure and ground state.", "r²SCAN+rVV10 puts Cu's and Ag's filled d levels too high, so such a compound's gap is typically 1 to 2 eV too narrow, and can close."], "structure": {"cell": {"a": 5.374, "c": 11.848}, "sites": [["Ag", "2e", 0, 0, 0], ["In", "2b", 0.5, 0, 0.25], ["Cl", "8n", 0.27, 0.2591, 0.6337]], "relaxed_in": "r²SCAN+rVV10", "starting_structure": "a calculated one, made by putting other elements into a structure from the Materials Project or the Crystallography Open Database and relaxing it with the learned potential PET-OMat"}, "values": {"mean_charges_e": {"Ag": 0.59, "In": 1.67, "Cl": -0.57}, "mean_basin_volumes_Å3": {"Ag": 23.9, "In": 17.4, "Cl": 32.5}}, "ground_state": {"method": "r²SCAN+rVV10", "program": "our DFT code", "energy_above_hull_meV_per_atom": 97, "magnetic_order": "none"}, "run_times": {"this_property": ["Our DFT code, r²SCAN+rVV10 single point with Bader charges (12 atoms, 128 k-points): 46 s on 4 vCPUs (Intel Xeon)."]}}